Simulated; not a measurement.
{"formula": "Ca2LaCu2GaO7", "space_group": "P1", "property": "band gap and magnetic moments under pressure", "method": {"name": "r²SCAN, from cells of slightly less and more volume with the shape and atoms relaxed, at 0 K", "program": "dft", "known_error": "In our tests of r²SCAN on nine mostly stiff crystals without moments, the gap's dE/d ln V was on average 1.0 eV from the measured one and its dE/dP 7 meV per GPa, though a soft crystal's error per GPa can be many times that, and those tests say nothing of a magnet's slopes."}, "notes": ["The remaining notes are on the crystal's structure and ground state.", "r²SCAN can choose the wrong magnetic order, or give one to a crystal that really has none."], "caution": "Some of these results are doubtful; see the notes after them.", "values": {"gap_slope_with_pressure_meV_per_GPa": -5.4, "gap_slope_with_log_volume_eV": 0.66, "least_direct_gap_slope_with_log_volume_eV": -0.51, "log_moment_slope_with_log_volume": 0.36, "hydrostatic_bulk_modulus_GPa": 122}, "structure": {"cell": {"a": 5.371, "b": 5.513, "c": 11.736, "alpha": 77.29, "beta": 77.12, "gamma": 89.91}, "sites": [["Ca", "1a", 0, 0, 0], ["Ca", "1a", 0.154, 0.1003, 0.7133], ["Ca", "1a", 0.4985, 0.4307, 0.0025], ["Ca", "1a", 0.8073, 0.809, 0.3926], ["La", "1a", 0.3151, 0.2525, 0.4012], ["La", "1a", 0.6662, 0.6147, 0.7042], ["Cu", "1a", 0.0884, 0.5373, 0.8578], ["Cu", "1a", 0.2481, 0.6929, 0.5488], ["Cu", "1a", 0.5872, 0.0343, 0.8571], ["Cu", "1a", 0.7468, 0.1981, 0.5506], ["Ga", "1a", 0.3807, 0.8074, 0.1943], ["Ga", "1a", 0.8852, 0.443, 0.195], ["O", "1a", 0.0287, 0.7534, 0.1994], ["O", "1a", 0.0471, 0.3671, 0.0571], ["O", "1a", 0.3462, 0.7815, 0.854], ["O", "1a", 0.3437, 0.2894, 0.8347], ["O", "1a", 0.3898, 0.8619, 0.3416], ["O", "1a", 0.4703, 0.962, 0.563], ["O", "1a", 0.5274, 0.474, 0.5346], ["O", "1a", 0.5315, 0.4925, 0.1954], ["O", "1a", 0.5433, 0.0115, 0.0569], ["O", "1a", 0.8484, 0.7953, 0.8506], ["O", "1a", 0.841, 0.3002, 0.8411], ["O", "1a", 0.8806, 0.2387, 0.3416], ["O", "1a", 0.9772, 0.9243, 0.5566], ["O", "1a", 1.0184, 0.4171, 0.5588]], "relaxed_in": "r²SCAN", "starting_structure": "a calculated one from the Materials Project"}, "ground_state": {"method": "r²SCAN", "program": "dft", "energy_above_hull_meV_per_atom": 39, "band_gap_eV": 0.23, "magnetic_order": "ferrimagnetic"}, "notes_on_the_results": {"notes": ["With 1% less and more volume (steps of 0.01 in ln V), and the shape and atoms relaxed, in the same magnetic order, the pressure changes by +1.25 and −1.19 GPa, which is a bulk modulus of 122 GPa. Each 1% of volume changes a by 0.27%, b by 0.29% and c by 0.41%, and the angles too.", "The r²SCAN gap changes by −7 meV when squeezed and by +6 meV when stretched, so dE/d ln V is 0.66 eV and dE/dP is −5.4 meV per GPa.", "The least direct gap changes by +5 meV when squeezed and by −6 meV when stretched, so its dE/d ln V is −0.51 eV and its dE/dP is 4.1 meV per GPa.", "The integral of the spin density's size, which is 0.11 μB per atom, changes by −0.37% when squeezed and by +0.35% when stretched, so d ln m/d ln V is 0.36.", "A slope of under 1 eV in the volume is within the method's error, so even its sign is unsure.", "The remaining notes are on the crystal's structure and ground state.", "Learned potentials relaxed some other structures of this formula and put them higher, and DFT didn't calculate them, so one may still be lower.", "Its opposed Cu moments are equal, as in an antiferromagnet, and it counts as ferrimagnetic only because no symmetry relates their sites.", "Without a U, the gap in r²SCAN of a compound with moments on an open d shell can be several times too narrow."]}, "run_times": {"this_property": ["r²SCAN relaxation in a fixed cell, 9 runs (26 atoms, 147 k-points, spin-polarised): from 2.9 min (3 steps) to 10 min (6 steps) on 16 vCPUs (Intel Xeon), summing to 49 min.", "r²SCAN single point with band energies, 3 runs (26 atoms, 147 k-points, bands at 245 k-points, spin-polarised): 5.8 to 6.3 min each on 16 vCPUs (Intel Xeon), summing to 18 min.", "Together these used 18 vCPU-hours."]}}